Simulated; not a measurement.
{"formula": "Ba4Mn3PuO12", "space_group": "C2/m", "property": "orbital make-up of the electronic states", "method": {"name": "r²SCAN+U (U = 1.7 eV on Mn and 1 eV on Pu), with Löwdin's projections of the states", "program": "dft", "known_error": "We haven't tested it with a U on an f shell, and without a U another choice of orbitals often changes a share by 10 to 60% of itself, and typically moves a centre by 0.1 eV, or by 0.3 for an early metal's d and 0.7 for a metal's p."}, "notes": ["The DFT code projects the states on free atoms' orbitals, made orthogonal by Löwdin's method, and our own script averages over energy, so counts and shares are approximate.", "A shell's centre is the mean energy of the middle 80% of its filled states, over all its element's atoms, and its marks are the means around their 10% and 90% points. Its count includes its share of the bonds, so a formally empty shell has one too.", "What a shell has below the lowest energy that is counted, as in the 2s bands of N, O and F, is left out, so its count can be short.", "Energies are from the valence-band top, and states are counted down to −12 eV, or −17 for Ba 5p. A shell may have gaps between its marks, so its centre is a mean and needn't be a level. Weight in a distant band can pull a mark far out, and the centre too.", "The U lowers the filled states of the shell that it acts on and raises the empty ones, so these figures depend on its size.", "In reality the 5f states of Pu are much changed by spin–orbit coupling and by correlation, which are left out, so their figures are only a rough guide.", "The shares of the highest filled and the lowest empty state are means over any states that are degenerate with them. Those within 0.3 eV can differ, since a flatter band nearby can outweigh that state.", "The rest of the states lies in shells that aren't named, such as most elements' outer s, or in no orbital, as between the atoms. Most metals' empty p shells aren't projected on, so their neighbours' counts and shares take in part of that weight.", "The empty d shell of Ba is projected on for the shares, and not for the counts.", "The d shells of Ba and Pu are wide enough to take in part of the neighbours' states, so their weight in the filled states can be too high.", "These states are calculated without spin–orbit coupling, which would split Ba 5p.", "The remaining notes are on the crystal's structure and ground state.", "In our tests on oxides, the gap in r²SCAN with a U missed measured ones by 0.5 eV on average, and was about as often too wide as too narrow.", "With spin–orbit coupling a gap in r²SCAN+U is usually too narrow, so it needn't be nearer the real one than the gap without.", "r²SCAN+U can choose the wrong magnetic order, or give one to a crystal that really has none."], "caution": "The crystal's structure or ground state is in some doubt; see the notes after the results.", "structure": {"cell": {"a": 10.055, "b": 5.821, "c": 10.101, "beta": 108.96}, "sites": [["Ba", "4i", 0.2152, 0, 0.6542], ["Ba", "4i", 0.3693, 0, 0.1058], ["Mn", "2a", 0, 0, 0], ["Mn", "4i", 0.0899, 0, 0.2617], ["Pu", "2d", 0, 0.5, 0.5], ["O", "4i", 0.1025, 0, 0.8712], ["O", "4i", 0.2838, 0, 0.359], ["O", "8j", 0.0512, 0.2331, 0.3705], ["O", "8j", 0.1154, 0.2194, 0.125]], "relaxed_in": "r²SCAN+U (U = 1.7 eV on Mn and 1 eV on Pu)", "starting_structure": "a guess, made by putting other elements into another crystal's structure, and relaxing or resizing it with learned potentials"}, "values": {"filled_shells": {"Ba 5p": {"electrons_per_atom": 5.9, "centre_eV": -11.56, "lower_mark_eV": -11.8, "upper_mark_eV": -10.7}, "Mn 3d": {"electrons_per_atom": 4.8, "centre_eV": -4.35, "lower_mark_eV": -5.9, "upper_mark_eV": -1.6}, "Pu 6d": {"electrons_per_atom": 1.7, "centre_eV": -3.72, "lower_mark_eV": -8.2, "upper_mark_eV": -2.1}, "Pu 5f": {"electrons_per_atom": 4.8, "centre_eV": -1.44, "lower_mark_eV": -3.6, "upper_mark_eV": -0.3}, "O 2p": {"electrons_per_atom": 5.0, "centre_eV": -2.89, "lower_mark_eV": -5.1, "upper_mark_eV": -1.3}}, "shares_within_0.3_eV_of_the_valence_band_top_percent": {"Pu 5f": 61, "O 2p": 31, "Mn 3d": 4, "Ba 5d": 1, "the rest": 3}, "shares_within_0.3_eV_of_the_conduction_band_bottom_percent": {"Pu 5f": 49, "Mn 3d": 27, "O 2p": 17, "Ba 5d": 2, "Pu 6d": 1, "the rest": 4}, "shares_of_the_highest_filled_state_percent": {"Pu 5f": 54, "O 2p": 40, "Mn 3d": 2, "Ba 5d": 1, "the rest": 3}, "shares_of_the_lowest_empty_state_percent": {"Pu 5f": 66, "Mn 3d": 19, "O 2p": 11, "Ba 5d": 2, "the rest": 3}}, "ground_state": {"method": "r²SCAN+U", "program": "dft", "energy_above_hull_meV_per_atom": 0, "magnetic_order": "antiferromagnetic"}, "notes_on_the_results": {"notes": ["The highest energy at which Ba 5p holds most of the states is −11.28 eV, and the next band begins 4.85 eV above that.", "The remaining notes are on the crystal's structure and ground state.", "The crystal's relaxation began in space group R-3m with 20 atoms in the primitive cell, and didn't keep that symmetry.", "The ground state's moments on plutonium are the spins alone, without the orbital moments that spin–orbit coupling brings. The real moments on plutonium, and their order, may be quite different, or they may vanish.", "The electrons with a U may settle in several states, and this is the lowest that a search found in this cell. An order of f orbitals can distort a crystal far more here than it really does.", "The ground state's band edges weren't searched for again with spin–orbit coupling, so its gap with that may be too wide."]}, "run_times": {"this_property": ["r²SCAN+U single point with density of states, 2 runs (40 atoms, 45 k-points, 360-point k-mesh for the density of states, spin-polarised): 8.1 to 11 min each on 16 vCPUs (Intel Xeon).", "Of these, the runs added for the analysis of the shells (methods run: r²SCAN+U) used 2.2 vCPU-hours.", "Of these, the runs added for the analysis of the band edges (methods run: r²SCAN+U) used 2.8 vCPU-hours.", "A calculation may also rest on runs that weren't added for it."]}}